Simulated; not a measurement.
{"series": "Interstitial Ag at the 30° Shockley partial in diamond-cubic elements", "what_changes": "the host", "about": "These values are gathered from the members' own records, and the series may have further members that aren't given here. A pair of members is compared in the methods that have both. The methods disagree on it if two put it in opposite orders, each by more than any stated margin, and it's otherwise too close to tell if one is within that margin. Signs are counted likewise. A percentage is null where the mean size is within the margin. Agreement between methods doesn't show that they're right.", "quantities": [{"quantity": "the binding energy at the best place found, with the Fermi level at mid-gap unless a note says otherwise, in eV (positive for attraction)", "methods_and_checks": ["Plane-wave PAW DFT, on periodic arrays of dislocations 1 to 4 nm apart. r²SCAN relaxed the structures, and the other methods are single points. This kind of calculation missed its small check against measurements. In Si, r²SCAN binds neutral O 44% and neutral B 90% more strongly than measured, and neutral Au 53% more weakly, though measurements average over sites. A weaker check of sites, mostly against images of nitride alloys, passed with 9 of 10: in eight cases in GaN, AlN and diamond (four from one experiment) r²SCAN puts the solute on the observed side of the core, as its size alone would, and in GaN it picks the dislocation that gathers more Al, but not the one that gathers more Mg. Binding energies in other hosts, and the charge levels, are unchecked."], "members": [{"member": "Si", "note": "Its charge is +1 at the core and +1 in the perfect crystal.", "r²SCAN": 1.33, "HSE06": 1.33, "dielectric-dependent r²SCAN hybrid": 1.33}, {"member": "Ge", "note": "Its charge is +1 at the core and +1 in the perfect crystal. Its record lists doubts.", "r²SCAN": 1.15, "HSE06": 1.12, "dielectric-dependent r²SCAN hybrid": 1.14}], "agreement": {"margin": 0.03, "all methods": {"on_each_member's_sign": {"agree": 2, "disagree": 0}, "on_each_pair's_order": {"agree": 1, "disagree": 0}}, "HSE06 against r²SCAN": {"on_each_member's_sign": {"agree": 2, "disagree": 0}, "on_each_pair's_order": {"agree": 1, "disagree": 0}, "mean_difference": -0.015, "mean_absolute_difference_as_percent_of_the_mean_size": 1.2, "mean_absolute_difference_in_changes_between_members_as_percent_of_their_mean_size": 16.7}, "dielectric-dependent r²SCAN hybrid against r²SCAN": {"on_each_member's_sign": {"agree": 2, "disagree": 0}, "on_each_pair's_order": {"agree": 1, "disagree": 0}, "mean_difference": -0.005, "mean_absolute_difference_as_percent_of_the_mean_size": 0.4, "mean_absolute_difference_in_changes_between_members_as_percent_of_their_mean_size": 5.6}}}]}